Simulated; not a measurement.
{"formula": "Na2MgHfS4", "space_group": "P2/m", "property": "refractive index and optical absorption", "method": {"name": "r²SCAN by independent particles, moved to HSE06's gap, without excitons, local fields, phonons or spin–orbit coupling", "program": "dft", "known_error": "In our tests on 54 crystals with direct gaps over 1.2 eV, it missed the refractive index measured below the gap by 3% on average, while Abbe numbers were about a quarter too high, and absorption near the edge was often only half the measured."}, "notes": ["The onsets share the error of HSE06's gap. In our tests on 150 semiconductors to which it gave 1 to 4 eV, HSE06 missed the measured gap by 0.3 eV on average, and was up to about 1 eV too narrow in ionic ones.", "The remaining notes are on the crystal's structure and ground state.", "The gap in r²SCAN is typically 20 to 30% too narrow, by our tests."], "values": {"refractive_index_at_long_wavelengths": 2.32, "electronic_permittivity": 5.4, "refractive_index_at_589_nm": 2.49, "refractive_index_at_589_nm_by_polarisation": {"at 34° from c": 2.32, "at 16° from a": 2.53, "along b": 2.62}, "birefringence_at_long_wavelengths": 0.167, "birefringence_at_589_nm": 0.298, "abbe_number": null, "onset_of_direct_absorption_at_1_per_μm_eV": 2.32, "onset_above_band_gap_eV": 0.08, "onset_of_direct_absorption_at_10_per_μm_eV": 3.63, "direct_absorption_at_589_nm_per_μm": 0, "efficiency_of_an_ideal_solar_cell_0.5_μm_thick_by_direct_absorption_percent": 14.1}, "structure": {"cell": {"a": 6.492, "b": 3.747, "c": 6.9, "beta": 108.17}, "sites": [["Na", "1a", 0, 0, 0], ["Na", "1e", 0.5, 0.5, 0], ["Mg", "1f", 0, 0.5, 0.5], ["Hf", "1g", 0.5, 0, 0.5], ["S", "2m", 0.2456, 0, 0.7138], ["S", "2n", 0.2679, 0.5, 0.2811]], "relaxed_in": "r²SCAN", "starting_structure": "a calculated one from the Alexandria database"}, "ground_state": {"method": "r²SCAN", "program": "dft", "energy_above_hull_meV_per_atom": 10, "magnetic_order": "none"}, "notes_on_the_results": {"notes": ["Every transition is moved up by 0.56 eV, which makes the least direct gap 2.24 eV, as in HSE06. That is also its band gap.", "The transition across r²SCAN's least direct gap, at Γ, is weak: its Kane energy 2|p|²/m is 0.40 eV, as a mean over polarisations. That is summed over the 2 transitions within about 0.03 eV of the lowest. The first transition at that point whose mean Kane energy is 1 eV or more lies 1.42 eV higher.", "Some polarisation reaches 1 per μm at 2.26 eV, and at 3.65 eV all of them do, a spread of 1.39 eV. The first polarisation lies along b and the last at 24° from c, 90° apart. In between, the strongest absorption falls back to 1.8 per μm, at 3.29 eV.", "Up to 9 eV, the mean ε₂, smoothed by 0.1 eV, has peaks of 0.66 at 2.6 eV, 7.9 at 4.3 eV and 8.4 at 7.8 eV.", "The mean index rises by 0.1418 from 656 to 486 nm, for an Abbe number of 10.5, which doesn't count, since the crystal absorbs at or near those wavelengths.", "Sunlight (AM1.5G) offers 9.9 mA/cm² above the band gap of 2.24 eV, of which a film 500 nm thick on a mirror, with no reflection at its front, absorbs 7.9. With only the radiative loss of a perfect absorber with that gap, a film's efficiency would be 14.1%."]}, "run_times": {"this_property": ["HSE06 single point with band energies (8 atoms, 54 k-points, bands at 4 k-points): 17 s on 16 vCPUs (Intel Xeon).", "r²SCAN single point with independent-particle optics (8 atoms, 96 k-points, 76 bands, k·p interpolation between the k-points): 56 s on 4 vCPUs (Intel Xeon).", "r²SCAN single point with independent-particle optics (8 atoms, 96 k-points, 1 k-point for the optics, 19 empty bands): 19 s on 4 vCPUs (Intel Xeon).", "Together these used 9.5 vCPU-minutes."]}}